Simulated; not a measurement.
{"formula": "Y2ScZn3", "space_group": "P-3m1", "property": "relaxed structure and formation energy", "method": {"name": "r²SCAN", "program": "dft", "known_error": "On alloys and other crystals with few anions or none in our tests, it missed measured formation enthalpies by 0.05 eV per atom and volumes by 1.5% on average. Its competing phases and elements may have used any of our builds. Put on one zero, their energies agreed within 0.13 meV per atom in nine of ten, but about one magnetic run in fifty ended in another state."}, "notes": ["A learned potential took the relaxation's first steps, and DFT finished it. No distortion of lower symmetry was looked for, except any that an order of spins or orbitals brings, so the crystal may be unstable against one.", "The hull is built from a list of measured and predicted phases of these elements, in the same method. Most of those were relaxed by a learned potential and then loosely by DFT, which in a few left the potential's cell as it was.", "In our tests the cohesive energies of 22 transition metals missed by 0.4 eV per atom on average, and a compound carries its elements' errors in proportion.", "The states at the Fermi level are averaged over about 0.1 eV.", "A label such as Zn1 counts that element's sites, in the structure's order.", "The formation energy is relative to hcp Y (ferromagnetic in r²SCAN, unlike the real metal; the moments lower that metal by about 40 meV per Y atom), hcp Sc (ferromagnetic in r²SCAN, unlike the real metal; the moments lower that metal by about 40 meV per Sc atom) and hcp Zn."], "values": {"formation_energy_eV_per_atom": -0.378, "energy_above_hull_meV_per_atom": 15, "cohesive_energy_eV_per_atom": 3.16, "band_gap_eV": 0.0, "states_at_fermi_level_per_eV_per_atom": 0.82, "unenhanced_sommerfeld_coefficient_mJ_per_K2_per_mol_of_atoms": 1.94, "density_g_per_cm3": 5.45, "volume_Å3_per_atom": 21.28, "magnetic_order": "none", "dimensions_of_bonding": 3, "is_polar": false, "nearest_neighbours_Å": {"Y–Zn": 2.94, "Sc–Zn": 3.03}, "neighbours": {"Y": "8 Zn at 2.94 to 3.11 Å, 3 Sc at 3.44 Å and 3 Y at 3.60 Å", "Sc": "8 Zn at 3.03 Å and 6 Y at 3.44 Å", "Zn1": "2 Sc at 3.03 Å and 6 Y at 3.05 Å", "Zn2": "5 Y (1 at 2.94, 3 at 2.99 and 1 at 3.11 Å) and 3 Sc at 3.03 Å"}, "shortest_distances_of_other_pairs_Å": {"Zn–Zn": 3.49}, "lowest_mixture_of_other_formulas": [{"formula": "YZn", "space_group": "Pm-3m", "share_of_atoms": 0.667, "formation_energy_eV_per_atom": -0.385, "structure_is_from": "the Materials Project"}, {"formula": "ScZn", "space_group": "Pm-3m", "share_of_atoms": 0.333, "formation_energy_eV_per_atom": -0.407, "structure_is_from": "the Materials Project"}], "energy_above_that_mixture_meV_per_atom": 15}, "structure": {"cell": {"a": 4.935, "c": 6.052}, "sites": [["Y", "2d", "1/3", "2/3", 0.3182], ["Sc", "1a", 0, 0, 0], ["Zn", "1b", 0, 0, 0.5], ["Zn", "2d", "1/3", "2/3", 0.8319]], "relaxed_in": "r²SCAN", "before_relaxation": {"source": "a calculated one from the Alexandria database", "space_group": "P-3m1", "cell": {"a": 4.957, "c": 6.095}, "sites": [["Y", "2d", "1/3", "2/3", 0.3202], ["Sc", "1a", 0, 0, 0], ["Zn", "1b", 0, 0, 0.5], ["Zn", "2d", "1/3", "2/3", 0.8336]]}}, "notes_on_the_results": {"notes": ["Another structure of this formula, one from Alexandria in space group P4/mmm, lies 6 meV per atom below the crystal. That structure has a formation energy of −0.383 eV per atom and 21.2 Å³ per atom, and is listed with 6 atoms in its primitive cell. On its own mesh of k-points, that structure's gap is zero in r²SCAN.", "No lower state came from starting with parallel or opposed spins. The first, coarse run had moments, which died in the relaxation."]}, "run_times": {"relaxation_and_ground_state": ["The learned potential PET-MAD, first guess at the structure, which DFT may not use (6 atoms): 9 s on 4 vCPUs (AMD EPYC).", "r²SCAN single point, 11 runs: from 6 s (6 atoms, 288 k-points, light settings) to 20 s (6 atoms, 288 k-points, spin-polarised, light settings) on 4 vCPUs (AMD EPYC), summing to 2.5 min.", "r²SCAN single point, 3 runs (12 atoms, 144 k-points, spin-polarised, light settings): 10 to 11 s each on 16 vCPUs (AMD EPYC), summing to 31 s.", "r²SCAN relaxation, 2 runs (6 atoms, 288 k-points, spin-polarised, 5 steps): 9 to 10 s each on 16 vCPUs (AMD EPYC).", "r²SCAN single point with band energies (6 atoms, 448 k-points, bands at 195 k-points): 14 s on 4 vCPUs (AMD EPYC).", "Together these used 25 vCPU-minutes."]}}